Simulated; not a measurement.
{"material": "Hf0.5Zr0.5O2 with Nb on 6.25% of the cation sites and N on 3.12% of the anion sites, stress-free", "wanted": "its permittivity, stiffness and piezoelectric constants", "series": ["Hf0.5Zr0.5O2 with n Nb on cation sites and n N on anion sites, in a cell of 32 formula units, stress-free: the number n changes", "Fluorite oxides with 2 Nb on cation sites and 2 N on anion sites, in a cell of 32 formula units, stress-free: the host changes", "Hf0.5Zr0.5O2 with 2 X on cation sites and 2 N on anion sites, in a cell of 32 formula units, stress-free: the element X changes"], "method": "Plane-wave PAW DFT in our DFT code, at 0 K, in a neutral periodic cell of 32 formula units, Hf15Zr15Nb2O62N2, with a smooth cutoff centred at 570 eV (510 in HSE06). Structures were searched with the learned potential PET-MAD, and relaxed on the forces of r²SCAN+rVV10. The cations are in one fixed quasi-random arrangement. Vacancies and guest anions are on the lowest sites that a search of each stress-free phase found. The search for the tetragonal phase leans against forms in which Hf and Zr lose their eighth bond, so such a form can lie lower. The cell's edges are relaxed and its angles held, but for the monoclinic one. Values in r²SCAN, PBEsol, LDA and HSE06 are each relaxed again in that functional, on its own lattice. Gaps are between the last filled and the first empty level on four k-points that include Γ, after a search for lower electronic states. Optical permittivities and Born charges are by perturbation theory, on k-points that our DFT code refines. The ions' harmonic response, the stiffness and the Berry phases are by finite differences on the k-point (¼, ¼, ¼), and in HSE06 on those four points.", "definitions": "Permittivities are relative and at fixed strain, stiffnesses are at fixed field, and piezoelectric constants are the proper ones. All are those of one domain, with no part from moving walls, hopping defects or a change of phase. Axes 1, 2 and 3 are x, y and z, which lie along or near each cell's a, b and c. In the polar phase a is the long axis, and c points along the polarisation as counted from the fluorite structure. The tetragonal phase has a cell like the fluorite's, and its fourfold axis is that of its largest shift, which is usually a. d33f is along c, with the plane across it clamped. A mean is a third of the trace. The effective polar frequency is that at which one vibration with all the Born charges' strength would give the ions' part of the permittivity. The shifts are means along axis 3, for a field or a strain along it, and linearity is tested only there. Coordinations are Hoppe's effective ones.", "known_errors": ["Mean errors of r²SCAN+rVV10 against measurements at room temperature, with marks that were set beforehand: monoclinic and polar fluorites' static permittivity, 17% on 4 values (mark 25%); bulk yttria-stabilised zirconia's static permittivity, 21% on 4 values (mark 20%) and 44% on 1 change with doping, which misses; doped tetragonal and cubic films' static permittivity, 41% on 6 values (mark 25%), which misses; yttria-stabilised zirconia's optical permittivity, 9% on 1 value (mark 10%).", "For HfO2 and its alloys alone, the sizes were off by these amounts: static permittivity −31 to +145% (8 values).", "For ZrO2 and its alloys alone, the sizes were off by these amounts: static permittivity −11 to +27% (6 values); optical permittivity +9% (1 value).", "Laboratories differ by up to about half on these permittivities. Stiffnesses, piezoelectric constants, strained films and uncompensated vacancies weren't checked against measurements.", "Against denser k-meshes, in one or two doped cells, the semilocal permittivities, stiffnesses and e33 moved by 0.2% at most, and the shears' e by under 2%, but the one k-point splits tetragonal HfO2's two equal principal values by up to 6%.", "In 16 polar cells VASP, along our DFT code's patterns of shifts, differed on average by 2.9% in the ions' part of ε33, 3.7% in e33 and 0.6% in C33.", "In 3 doped hafnias, the standard deviation between two or three quasi-random arrangements was 0 to 2% in the monoclinic phase's mean static permittivity, 1 to 5% in the polar one's, 18 to 39% in the tetragonal one's and 7 to 43% in e33.", "In 5 doped zirconias, the standard deviation between two or three quasi-random arrangements was 0 to 1% in the monoclinic phase's mean static permittivity, 1 to 10% in the polar one's, 2 to 7% in the tetragonal one's and 3 to 32% in e33."], "doubts": ["Some of these results are doubtful; see the notes after them."], "phases": {"polar orthorhombic (Pca2₁)": {"mean_static_permittivity": {"r²SCAN+rVV10": 24.2, "r²SCAN": 25.1, "PBEsol": 25.6, "LDA": 24.0, "HSE06": 24.2}, "static_permittivity_11_22_33": {"r²SCAN+rVV10": [20.5, 26.1, 26.1], "r²SCAN": [20.9, 27.2, 27.1], "PBEsol": [21.8, 28.1, 26.8], "LDA": [20.8, 26.3, 24.8], "HSE06": [20.0, 26.2, 26.3]}, "mean_optical_permittivity": {"r²SCAN+rVV10": 5.1, "r²SCAN": 5.08, "PBEsol": 5.57, "LDA": 5.57, "HSE06": 4.73}, "e33_C_per_m2": {"r²SCAN+rVV10": -1.53, "r²SCAN": -1.42, "PBEsol": -1.43, "LDA": -1.57, "HSE06": -1.43}, "e31_C_per_m2": {"r²SCAN+rVV10": -2.0, "r²SCAN": -2.35, "PBEsol": -1.87, "LDA": -1.47, "HSE06": -2.43}, "e32_C_per_m2": {"r²SCAN+rVV10": -1.87, "r²SCAN": -1.92, "PBEsol": -1.77, "LDA": -1.65, "HSE06": -1.87}, "e15_C_per_m2": {"r²SCAN+rVV10": -0.34, "r²SCAN": -0.41, "PBEsol": -0.33, "LDA": -0.25, "HSE06": -0.43}, "e24_C_per_m2": {"r²SCAN+rVV10": 0.78, "r²SCAN": 0.78, "PBEsol": 0.82, "LDA": 0.82, "HSE06": 0.69}, "d33_pm_per_V": {"r²SCAN+rVV10": -1.9, "r²SCAN": -1.4, "PBEsol": -1.8, "LDA": -2.5, "HSE06": -1.4}, "d31_pm_per_V": {"r²SCAN+rVV10": -3.7, "r²SCAN": -5.3, "PBEsol": -3.5, "LDA": -1.8, "HSE06": -5.8}, "d32_pm_per_V": {"r²SCAN+rVV10": -2.7, "r²SCAN": -2.6, "PBEsol": -2.7, "LDA": -2.5, "HSE06": -2.3}, "d15_pm_per_V": {"r²SCAN+rVV10": -3.7, "r²SCAN": -4.8, "PBEsol": -3.9, "LDA": -2.6, "HSE06": -5.1}, "d24_pm_per_V": {"r²SCAN+rVV10": 8.5, "r²SCAN": 8.7, "PBEsol": 9.6, "LDA": 9.1, "HSE06": 7.4}, "d33f_pm_per_V": {"r²SCAN+rVV10": -3.85, "r²SCAN": -3.57, "PBEsol": -3.75, "LDA": -3.97, "HSE06": -3.5}, "C11_C22_C33_GPa": {"r²SCAN+rVV10": [380, 402, 397], "r²SCAN": [352, 399, 399], "PBEsol": [369, 386, 382], "LDA": [411, 407, 395], "HSE06": [346, 410, 409]}, "C23_C13_C12_GPa": {"r²SCAN+rVV10": [131, 111, 143], "r²SCAN": [130, 100, 130], "PBEsol": [129, 112, 142], "LDA": [139, 130, 165], "HSE06": [131, 96, 127]}, "C44_C55_C66_GPa": {"r²SCAN+rVV10": [92, 92, 130], "r²SCAN": [90, 85, 124], "PBEsol": [85, 86, 124], "LDA": [90, 96, 135], "HSE06": [93, 84, 124]}, "Hill_bulk_and_shear_moduli_GPa": {"r²SCAN+rVV10": [216, 114], "r²SCAN": [207, 110], "PBEsol": [211, 107], "LDA": [231, 114], "HSE06": [207, 112]}, "gap_eV": {"r²SCAN+rVV10": 3.55, "r²SCAN": 3.58, "PBEsol": 3.14, "LDA": 3.13, "HSE06": 4.65}, "lattice_constants_A": {"r²SCAN+rVV10": [5.251, 5.029, 5.062], "r²SCAN": [5.268, 5.041, 5.077], "PBEsol": [5.241, 5.024, 5.054], "LDA": [5.195, 4.986, 5.012], "HSE06": [5.258, 5.035, 5.069]}, "what_explains_them_in_r²SCAN+rVV10": {"volume_per_cation_site_A3": 33.42, "density_g_per_cm3": 8.155, "by_element": {"Nb": {"coordination": 6.2, "bond_A": 2.052, "bader_charge_e": 2.78, "mean_born_charge_e": 6.05, "shift_against_O_pm_per_MV_per_cm": 1.04, "shift_against_O_pm_per_percent_of_strain": -1.24}, "Hf": {"coordination": 6.8, "bond_A": 2.134, "bader_charge_e": 2.72, "mean_born_charge_e": 5.26, "shift_against_O_pm_per_MV_per_cm": 0.79, "shift_against_O_pm_per_percent_of_strain": -1.08}, "Zr": {"coordination": 6.7, "bond_A": 2.145, "bader_charge_e": 2.69, "mean_born_charge_e": 5.38, "shift_against_O_pm_per_MV_per_cm": 0.85, "shift_against_O_pm_per_percent_of_strain": -1.12}, "O": {"coordination": 3.4, "bond_A": 2.133, "bader_charge_e": -1.35, "mean_born_charge_e": -2.67}, "N": {"coordination": 3.3, "bond_A": 2.082, "bader_charge_e": -1.58, "mean_born_charge_e": -3.23, "shift_against_O_pm_per_MV_per_cm": 0.37, "shift_against_O_pm_per_percent_of_strain": -0.53}}, "largest_shear_stress_that_the_held_shape_leaves_GPa": 0.2, "anions'_mean_polar_shift_A": 0.282, "vacancies'_and_guest_anions'_sites": [{"what": "N", "bonded_sites": ["Hf", "Hf", "Hf", "Nb"], "nearest_dopant_A": 2.1}, {"what": "N", "bonded_sites": ["Hf", "Nb", "Zr", "Zr"], "nearest_dopant_A": 2.1}], "effective_polar_frequency_per_cm": 308, "ions'_part_of_the_permittivity_33": {"linear": 21.0, "between fields of ±1 MV/cm": 21.0}, "with_the_ions_clamped": {"e33_C_per_m2": 0.64, "C33_GPa": 444}, "ions'_part_of_e33_C_per_m2": {"linear": -2.17, "between strains of ±0.5%": -2.17}}}, "tetragonal (P4₂/nmc)": {"mean_static_permittivity": {"r²SCAN+rVV10": 59.2, "r²SCAN": 40.5, "PBEsol": 65.0, "LDA": 47.6, "HSE06": 55.9}, "static_permittivity's_principal_values": {"r²SCAN+rVV10": [18.3, 70.0, 89.4], "r²SCAN": [18.9, 47.4, 55.3], "PBEsol": [19.7, 73.9, 101.3], "LDA": [19.8, 58.4, 64.4], "HSE06": [18.8, 68.8, 80.1]}, "mean_optical_permittivity": {"r²SCAN+rVV10": 5.1, "r²SCAN": 5.04, "PBEsol": 5.58, "LDA": 5.62, "HSE06": 4.73}, "Hill_bulk_and_shear_moduli_GPa": {"r²SCAN+rVV10": [152, 53]}, "gap_eV": {"r²SCAN+rVV10": 3.79, "r²SCAN": 3.81, "PBEsol": 3.37, "LDA": 3.32, "HSE06": 4.93}, "lattice_constants_A": {"r²SCAN+rVV10": [5.201, 5.064, 5.065], "r²SCAN": [5.237, 5.075, 5.095], "PBEsol": [5.183, 5.056, 5.057], "LDA": [5.11, 5.014, 5.017], "HSE06": [5.212, 5.068, 5.069]}, "share_of_Hf_and_Zr_with_eight_bonds_of_those_that_vacancies_allow": {"r²SCAN+rVV10": 1.0, "r²SCAN": 0.43, "PBEsol": 1.0, "LDA": 1.0, "HSE06": 0.9}, "what_explains_them_in_r²SCAN+rVV10": {"volume_per_cation_site_A3": 33.35, "density_g_per_cm3": 8.171, "by_element": {"Nb": {"coordination": 4.4, "bond_A": 1.946, "bader_charge_e": 2.73, "mean_born_charge_e": 5.85, "shift_against_O_pm_per_MV_per_cm": 3.41}, "Hf": {"coordination": 6.5, "bond_A": 2.134, "bader_charge_e": 2.74, "mean_born_charge_e": 5.37, "shift_against_O_pm_per_MV_per_cm": 3.44}, "Zr": {"coordination": 6.7, "bond_A": 2.154, "bader_charge_e": 2.69, "mean_born_charge_e": 5.42, "shift_against_O_pm_per_MV_per_cm": 3.05}, "O": {"coordination": 3.2, "bond_A": 2.134, "bader_charge_e": -1.35, "mean_born_charge_e": -2.7}, "N": {"coordination": 2.6, "bond_A": 2.023, "bader_charge_e": -1.57, "mean_born_charge_e": -3.14, "shift_against_O_pm_per_MV_per_cm": 0.91}}, "largest_shear_stress_that_the_held_shape_leaves_GPa": 0.4, "anions'_mean_tetragonal_shift_along_a_b_c_A": [0.28, 0.01, 0.03], "vacancies'_and_guest_anions'_sites": [{"what": "N", "bonded_sites": ["Hf", "Hf", "Nb", "Zr"], "nearest_dopant_A": 2.1}, {"what": "N", "bonded_sites": ["Hf", "Nb", "Zr", "Zr"], "nearest_dopant_A": 2.1}], "effective_polar_frequency_per_cm": 184, "ions'_part_of_the_permittivity_33": {"linear": 78.3, "between fields of ±1 MV/cm": 78.6}}}, "monoclinic (P2₁/c)": {"mean_static_permittivity": {"r²SCAN+rVV10": 19.2, "r²SCAN": 19.6, "PBEsol": 20.1, "LDA": 19.2, "HSE06": 18.8}, "static_permittivity's_principal_values": {"r²SCAN+rVV10": [15.7, 20.3, 21.8], "r²SCAN": [16.1, 20.6, 22.1], "PBEsol": [16.5, 21.1, 22.9], "LDA": [15.6, 20.1, 21.8], "HSE06": [15.8, 19.6, 21.1]}, "mean_optical_permittivity": {"r²SCAN+rVV10": 4.93, "r²SCAN": 4.9, "PBEsol": 5.36, "LDA": 5.37, "HSE06": 4.56}, "Hill_bulk_and_shear_moduli_GPa": {"r²SCAN+rVV10": [195, 98]}, "gap_eV": {"r²SCAN+rVV10": 3.49, "r²SCAN": 3.51, "PBEsol": 3.09, "LDA": 3.09, "HSE06": 4.58}, "lattice_constants_A": {"r²SCAN+rVV10": [5.289, 5.106, 5.19], "r²SCAN": [5.319, 5.127, 5.188], "PBEsol": [5.289, 5.106, 5.179], "LDA": [5.236, 5.063, 5.146], "HSE06": [5.314, 5.129, 5.172]}, "what_explains_them_in_r²SCAN+rVV10": {"angles_deg": [90.0, 90.0, 99.3], "volume_per_cation_site_A3": 34.58, "density_g_per_cm3": 7.881, "by_element": {"Nb": {"coordination": 6.3, "bond_A": 2.057, "bader_charge_e": 2.78, "mean_born_charge_e": 5.91, "shift_against_O_pm_per_MV_per_cm": 0.58}, "Hf": {"coordination": 6.7, "bond_A": 2.128, "bader_charge_e": 2.72, "mean_born_charge_e": 5.24, "shift_against_O_pm_per_MV_per_cm": 0.52}, "Zr": {"coordination": 6.7, "bond_A": 2.14, "bader_charge_e": 2.68, "mean_born_charge_e": 5.27, "shift_against_O_pm_per_MV_per_cm": 0.55}, "O": {"coordination": 3.4, "bond_A": 2.13, "bader_charge_e": -1.34, "mean_born_charge_e": -2.63}, "N": {"coordination": 3.6, "bond_A": 2.113, "bader_charge_e": -1.61, "mean_born_charge_e": -3.15, "shift_against_O_pm_per_MV_per_cm": 0.05}}, "largest_shear_stress_that_the_held_shape_leaves_GPa": 0.2, "vacancies'_and_guest_anions'_sites": [{"what": "N", "bonded_sites": ["Hf", "Nb", "Zr", "Zr"], "nearest_dopant_A": 2.1}, {"what": "N", "bonded_sites": ["Hf", "Nb", "Zr", "Zr"], "nearest_dopant_A": 2.2}], "effective_polar_frequency_per_cm": 350, "ions'_part_of_the_permittivity_33": {"linear": 15.2, "between fields of ±1 MV/cm": 15.2}}}}, "changes": {"from": "Hf0.5Zr0.5O2, stress-free", "the polar phase's mean static permittivity": {"r²SCAN+rVV10": 1.3, "r²SCAN": 1.5, "PBEsol": 1.4, "LDA": 1.3, "HSE06": 1.5, "methods_agree_on_the_sign": "yes"}, "the polar phase's e33, in C/m²": {"r²SCAN+rVV10": -0.01, "r²SCAN": -0.05, "PBEsol": 0.01, "LDA": 0.04, "HSE06": -0.08, "methods_agree_on_the_sign": "no"}, "the polar phase's d33 with its plane clamped, in pm/V": {"r²SCAN+rVV10": 0.03, "r²SCAN": -0.09, "PBEsol": 0.07, "LDA": 0.19, "HSE06": -0.18, "methods_agree_on_the_sign": "no"}, "the tetragonal phase's mean static permittivity": {"r²SCAN+rVV10": -1.0, "r²SCAN": -36.8, "PBEsol": 1.6, "LDA": 1.4, "HSE06": -7.0, "methods_agree_on_the_sign": "no"}, "the monoclinic phase's mean static permittivity": {"r²SCAN+rVV10": 0.7, "r²SCAN": 0.8, "PBEsol": 0.7, "LDA": 0.7, "HSE06": 0.7, "methods_agree_on_the_sign": "yes"}}, "r²SCAN+rVV10_structure_of_the_polar_phase": {"cell_A": [[10.501, 0.0, 0.0], [0.0, 10.058, 0.0], [0.0, 0.0, 10.124]], "fractional_positions": {"Nb": "0.9910 0.9848 0.9965; 0.7585 0.4849 0.7453", "Hf": "0.9840 0.9911 0.5005; 0.0179 0.7591 0.2532; 0.9849 0.4931 0.5009; 0.0158 0.2581 0.7485; 0.7340 0.7590 0.4997; 0.7339 0.2619 0.5025; 0.5139 0.7564 0.7468; 0.5164 0.7582 0.2502; 0.4827 0.4915 0.0014; 0.4848 0.4911 0.5013; 0.5172 0.2626 0.7503; 0.2678 0.9909 0.2514; 0.2322 0.7619 0.0006; 0.2347 0.7595 0.5009; 0.2354 0.2565 0.9972", "Zr": "0.0144 0.7597 0.7508; 0.9843 0.4940 0.9978; 0.0154 0.2584 0.2509; 0.7646 0.9936 0.7502; 0.7667 0.9937 0.2489; 0.7349 0.7568 0.9997; 0.7657 0.4916 0.2514; 0.7343 0.2569 0.0018; 0.4848 0.9905 0.9980; 0.4852 0.9916 0.5011; 0.5153 0.2593 0.2513; 0.2641 0.9907 0.7520; 0.2651 0.4922 0.7502; 0.2653 0.4922 0.2483; 0.2347 0.2581 0.5003", "O": "0.8633 0.8589 0.8750; 0.8830 0.8570 0.6232; 0.8674 0.8545 0.3731; 0.8923 0.8572 0.1200; 0.9325 0.5898 0.8198; 0.8172 0.5916 0.5748; 0.9340 0.5910 0.3227; 0.8171 0.5908 0.0717; 0.8583 0.3593 0.8680; 0.8854 0.3590 0.6253; 0.8671 0.3554 0.3756; 0.8853 0.3541 0.1216; 0.9336 0.0932 0.8271; 0.8188 0.0934 0.5727; 0.9351 0.0892 0.3212; 0.8171 0.0865 0.0673; 0.6144 0.8862 0.8728; 0.6344 0.8936 0.6248; 0.6171 0.8941 0.3743; 0.6364 0.8913 0.1242; 0.6861 0.6496 0.8127; 0.5650 0.6641 0.5641; 0.6847 0.6609 0.3196; 0.5666 0.6591 0.0689; 0.6159 0.3953 0.8792; 0.6166 0.3947 0.3763; 0.6333 0.3944 0.1262; 0.6802 0.1583 0.8227; 0.5674 0.1610 0.5705; 0.6852 0.1609 0.3208; 0.5670 0.1581 0.0715; 0.3662 0.8520 0.8745; 0.3832 0.8540 0.6254; 0.3673 0.8536 0.3746; 0.3839 0.8550 0.1252; 0.4357 0.5884 0.8190; 0.3179 0.5905 0.5699; 0.4354 0.5888 0.3170; 0.3158 0.5893 0.0667; 0.3663 0.3551 0.8754; 0.3836 0.3543 0.6247; 0.3664 0.3568 0.3749; 0.3839 0.3541 0.1234; 0.4341 0.0896 0.8185; 0.3154 0.0877 0.5657; 0.4342 0.0887 0.3188; 0.3153 0.0886 0.0691; 0.1334 0.8946 0.6238; 0.1178 0.8956 0.3768; 0.1338 0.8945 0.1301; 0.1829 0.6591 0.8226; 0.0687 0.6602 0.5684; 0.1849 0.6617 0.3207; 0.0687 0.6568 0.0761; 0.1132 0.3913 0.8745; 0.1328 0.3953 0.6242; 0.1153 0.3956 0.3744; 0.1351 0.3861 0.1230; 0.1859 0.1651 0.8141; 0.0653 0.1600 0.5701; 0.1840 0.1603 0.3163; 0.0645 0.1481 0.0628", "N": "0.6384 0.4009 0.6305; 0.1102 0.8994 0.8810"}}, "notes_on_the_results": {"doubts": ["In r²SCAN the tetragonal cell has distorted with the cell's own period, and only 43% of the Hf and Zr that could have eight bonds keep them. That can halve its permittivity. The other methods are in a less distorted form.", "The methods disagree widely on the tetragonal phase's mean static permittivity: from 40.5 to 65.0."]}, "run_times": ["one phase's search with PET-MAD, and its r²SCAN+rVV10 relaxations in our DFT code, 6 runs (96 atoms): 686 to 2,991 s each on 8 vCPUs (AMD EPYC).", "r²SCAN+rVV10 relaxations and responses to fields and strains, for 3 phases, in our DFT code (96 atoms): 3,039 s on 16 vCPUs (AMD EPYC).", "the phases relaxed again in r²SCAN, in our DFT code, with steps from PET-MAD (96 atoms): 140 s on 8 vCPUs (AMD EPYC).", "r²SCAN relaxations and responses to fields and strains, for 3 phases, in our DFT code (96 atoms): 1,740 s on 16 vCPUs (AMD EPYC).", "the phases relaxed again in PBEsol, in our DFT code, with steps from PET-MAD (96 atoms): 157 s on 8 vCPUs (AMD EPYC).", "PBEsol relaxations and responses to fields and strains, for 3 phases, in our DFT code (96 atoms): 1,060 s on 16 vCPUs (AMD EPYC).", "the phases relaxed again in LDA, in our DFT code, with steps from PET-MAD (96 atoms): 154 s on 8 vCPUs (AMD EPYC).", "LDA relaxations and responses to fields and strains, for 3 phases, in our DFT code (96 atoms): 1,161 s on 16 vCPUs (AMD EPYC).", "HSE06 relaxations and responses to fields and strains, for 3 phases, in our DFT code (96 atoms): 429 s on one H200."]}